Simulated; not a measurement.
{"formula": "LiV3I8", "space_group": "R-3m", "property": "magnetic ordering temperature, exchange couplings and magnons", "method": {"name": "r²SCAN linear response, with a classical Monte Carlo", "program": "The DFT code and UppASD 6.0.2"}, "notes": ["The spins are turned slightly, with all the electrons free to relax, and the energy is mapped on E = −Σ J e·e over pairs of unit vectors, so a positive J favours parallel spins.", "The response leaves out the U with which the crystal was relaxed.", "The Curie–Weiss temperature is much rougher than an ordering temperature, and can have the wrong sign where couplings compete.", "A coupling's neighbours are the number of such pairs that an atom of its first site has, on average.", "The values leave out spin–orbit coupling.", "The remaining notes are on the crystal's structure and ground state.", "r²SCAN+U+rVV10 can choose the wrong magnetic order, or give one to a crystal that really has none."], "caution": "Some of these results are doubtful; see the notes after them.", "values": {"curie_temperature_K": 97, "mean_field_temperature_K": 133, "curie_weiss_temperature_K": 133, "model_keeps_the_order": true, "magnon_bandwidth_meV": 38, "spin_wave_stiffness_meV_Å2": 118, "exchange_stiffness_pJ_per_m": 0.98, "mean_spins_with_what_they_induce_μB": {"V": 2.67}, "chief_couplings": [{"pair": "V–V", "distance_Å": 4.08, "neighbours": 4, "J_meV": 6.23}, {"pair": "V–V", "distance_Å": 7.06, "neighbours": 4, "J_meV": 0.93}, {"pair": "V–V", "distance_Å": 7.1, "neighbours": 4, "J_meV": 1.14}, {"pair": "V–V", "distance_Å": 8.16, "neighbours": 4, "J_meV": -0.47}, {"pair": "V–V", "distance_Å": 8.16, "neighbours": 2, "J_meV": 0.45}, {"pair": "V–V", "distance_Å": 8.19, "neighbours": 2, "J_meV": 0.61}, {"pair": "V–V", "distance_Å": 8.19, "neighbours": 4, "J_meV": 0.05}]}, "structure": {"cell": {"a": 8.156, "c": 20.089}, "sites": [["Li", "3a", 0, 0, 0], ["V", "9e", 0.5, 0, 0], ["I", "6c", 0, 0, 0.2526], ["I", "18h", 0.162, 0.838, 0.5869]], "relaxed_in": "r²SCAN+U+rVV10 (U = 1 eV on V)", "starting_structure": "a guess, made by putting other elements into another crystal's structure, and relaxing or resizing it with learned potentials"}, "ground_state": {"method": "r²SCAN+U+rVV10", "program": "dft", "energy_above_hull_meV_per_atom": 4, "magnetic_order": "ferromagnetic"}, "notes_on_the_results": {"notes": ["An oxide or a halide without a gap is often a false metal, whose couplings can be far from the real crystal's.", "In this calculation it is a metal.", "All of one atom's couplings add up to: V +34.3 meV. The model fades them out between 12 and 24 Å, and each sum is of the faded ones, though the chief couplings are given whole.", "In the model this order is stable against every small turn, so no spiral, canting or other order lies lower.", "The magnons are from linear spin-wave theory without anisotropy. The higher magnons would be broadened by the electrons' spin flips.", "The response is on a k-mesh of 216 points, with a smearing of 0.1 eV.", "A metal's distant couplings converge slowly. In our test on 142 metals of up to 16 atoms, by the force theorem, a k-mesh 1.5 times as fine, with the couplings faded out by 36 Å, changed the mean-field temperature by a median 1%. It changed those stiffnesses and magnon speeds that we would give as values by a median 3%, and one in ten by over 14%, and it reversed the order's stability against small turns in 9 of the metals.", "The remaining notes are on the crystal's structure and ground state.", "The ground state's Fermi level lies about 0.2 eV below a gap of about 1.9 eV, with 1 hole between them for every 12 atoms.", "The crystal comes out as a metal with its U, which suits insulators: a U favours moments, and an order of charges or orbitals that would open a gap can be missed."]}, "run_times": {"this_property": ["r²SCAN single point (12 atoms, 50 k-points, spin-polarised, light settings): 32 s on 4 vCPUs (Intel Xeon).", "r²SCAN single point with exchange couplings (12 atoms, 6×6×6 k-mesh, spin-polarised): 8.4 min on 8 vCPUs (Intel Xeon).", "UppASD, classical Heisenberg Monte Carlo temperature scan with the model's ground state and spin waves (3 spins and 660 couplings per cell, supercells of some thousands of spins): 1.9 min on 2 vCPUs (AMD EPYC).", "Together these used 73 vCPU-minutes."]}}